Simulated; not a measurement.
{"material": "amorphous SiO₂/largely crystalline HfO₂ with an oxide layer of 75% Y and 25% P", "family": "dipole layers between amorphous silica and largely crystalline hafnia", "design": {"dopant": "P", "codopant": "Y", "share": 75}, "added_cations_1e14_per_cm2": {"P": 1.81, "Y": 5.44}, "method": "Learned potentials made this structure. NEP89 quenched the two films, and PET-MAD relaxed them, and then, with every mass set to 25 u, melted the middle of the stack at 5000 K, held it at 3200 K for 4.5 ps, cooled it to 1400 K in 9 ps and then to 100 K, and relaxed it. r²SCAN at 500 eV (PAW, Γ point, dipole correction) then relaxed it for up to 12 steps, towards 0.12 eV/Å. Atoms tagged 0 stayed where the potentials put them, and those tagged 2 moved as one body. The undoped stacks' and crystalline oxides' values were calculated beforehand in the DFT code, with the same PAW files. A threshold shift is the vacuum step of a blank, which is the same stack with a layer of HfO₂, less this stack's. In trials with P alone, no chain of bonds joined the silica to the hafnia in 3 of 16 cells. The shift of such a cell is that of two separate faces with the oxide between them, and not of a bonded gate stack.", "check_against_measurements": "This method missed its check: for six elements, differences between mean shifts were 0.32 V off, where 0.25 was allowed and predicting no change gives 0.44. That supports a large change's direction, and not its size. The other quantities are unchecked. No measured shift was compared for P. Measured with Y alone, in other stacks: −0.14 V for 0.1 nm of its oxide, and −0.22 V for 0.7 nm (Zheng et al., IEEE Transactions on Electron Devices, 2022).", "limits": "There is no silicon channel, gate metal or fixed charge, and the layer was put at the interface by hand. The potentials have no explicit long-range electrostatics. PET-MAD's energies favour large dipoles more than r²SCAN's do, so it probably exaggerates differences between layers. The slab's free faces can set its gap. The melt's height is fixed by an assumed volume for each oxide, which the added thickness mostly repeats.", "note": "This is one small glass. Its step scatters from glass to glass by 0.6 to 1.2 V, depending on the layer, so only the mean of many is a prediction. A state's shares are as the DFT code divides it among the atoms, and another division would give other shares.", "zero_of_the_shifts": "The blank only adds HfO₂ to HfO₂, which should shift nothing, yet its vacuum step lies 0.26 ± 0.05 V from that of the stack with no layer, for an unknown cause. So the zero of these shifts is unsure by about that much, and those from the blank were mostly more negative than the measured ones.", "threshold_shift_of_all_cells_V": {"mean": -0.339, "standard_error": 0.076, "cells": 128, "mean_from_the_stack_with_no_layer": -0.074}, "r2SCAN": {"vacuum_step_hafnia_less_silica_eV": -1.135, "slab_gap_eV": 3.869, "highest_filled_state_shares": {"O": 0.95, "Si": 0.0, "Hf": 0.05, "P": 0.0, "Y": 0.0}, "lowest_empty_state_shares": {"O": 0.4, "Si": 0.0, "Hf": 0.58, "P": 0.0, "Y": 0.02}, "threshold_shift_V": -0.253, "largest_force_left_eV_per_angstrom": 0.091, "dopants": {"P": {"effective_coordination_number": 3.95, "oxygen_bond_angstrom": 1.539, "share_of_its_oxygens_on_Si": 0.0, "share_of_its_oxygens_on_Hf": 0.38}, "Y": {"effective_coordination_number": 5.03, "oxygen_bond_angstrom": 2.239, "share_of_its_oxygens_on_Si": 0.26, "share_of_its_oxygens_on_Hf": 0.56}}, "Si_O_Si_bridges": 45, "oxygens_on_one_Si": 6, "O_O_bonds": 0}, "structure_from_the_learned_potentials": {"cell_angstrom": [10.5, 10.5, 30.0], "elements": "O O O Si O O Si Si O O O O O O Si O O Si Si O O O Si O O Si Si Si Si O O O Si Si O O O O O O O O O Si O Si O O O O O O Si Si Si O Si O Si O Si O O Si O Si Si O O O O O O O Hf O O O Hf O O O Hf O O O O Hf Hf Hf O Hf Hf Hf O Hf Hf O Hf O Hf Hf O O O Hf Hf O O O O O Hf O O O Hf O O O Hf Hf O Hf O Hf Hf O O O O O O O O O Hf O O O O O O O P O O Y O Y O O Y O Y Y O Y O O O O O O P O", "tags": "0010101110110011100001100000111101010111100011001100110001111111000011002121222112111212221121211121112122122111121222122221211111122211222212121111111111111111111111", "positions_angstrom": [[1.993, 1.491, 9.056], [4.124, 2.274, 7.659], [6.133, 6.938, 10.992], [9.264, 4.665, 6.135], [8.752, 9.336, 10.478], [5.684, 2.677, 5.628], [4.698, 9.755, 9.718], [3.502, 4.163, 11.238], [7.807, 1.026, 10.409], [8.797, 4.752, 7.689], [7.716, 10.214, 12.819], [1.072, 5.747, 9.872], [2.145, 7.383, 8.119], [10.11, 0.345, 8.811], [7.209, 5.831, 10.605], [0.982, 9.349, 13.193], [3.603, 3.65, 9.732], [0.971, 0.713, 8.048], [4.201, 2.12, 6.053], [4.209, 0.537, 5.691], [8.827, 8.846, 6.144], [4.22, 2.942, 12.031], [8.623, 0.021, 9.385], [0.707, 1.694, 6.766], [6.186, 9.282, 6.124], [2.077, 8.446, 6.886], [9.853, 7.606, 6.454], [4.667, 9.713, 6.512], [4.206, 1.332, 11.837], [4.284, 7.816, 12.749], [7.501, 4.717, 11.764], [6.805, 4.924, 9.29], [0.854, 7.152, 9.084], [8.851, 3.8, 11.545], [7.365, 2.613, 7.758], [9.546, 7.874, 12.523], [4.688, 10.034, 8.1], [4.024, 8.316, 10.154], [1.388, 6.701, 12.383], [0.424, 8.136, 10.296], [2.993, 0.65, 12.633], [10.065, 7.369, 8.08], [2.804, 2.816, 5.48], [7.881, 3.848, 8.676], [4.108, 0.658, 10.355], [6.902, 0.154, 11.506], [1.689, 9.894, 7.491], [1.978, 3.761, 7.757], [10.04, 4.864, 11.858], [8.576, 6.699, 10.336], [3.549, 8.567, 6.211], [7.71, 10.076, 8.148], [4.566, 7.228, 11.304], [0.985, 5.402, 11.471], [2.926, 2.761, 8.626], [8.186, 3.61, 5.461], [1.425, 3.113, 6.372], [6.123, 9.645, 10.5], [2.086, 10.485, 13.787], [1.109, 1.142, 14.374], [9.412, 7.95, 10.907], [9.046, 2.543, 12.495], [5.703, 0.938, 12.377], [0.482, 7.722, 13.293], [9.304, 6.249, 5.718], [7.235, 2.443, 6.136], [7.643, 9.903, 6.537], [7.726, 0.898, 5.845], [8.825, 3.413, 9.935], [1.989, 4.181, 11.789], [0.268, 4.088, 5.801], [0.856, 7.983, 5.903], [8.356, 4.844, 24.486], [9.538, 8.37, 20.923], [1.812, 3.091, 24.11], [9.616, 6.408, 18.594], [8.354, 1.345, 24.482], [0.341, 10.093, 22.725], [9.727, 8.342, 23.011], [4.087, 1.445, 20.43], [7.139, 8.013, 20.243], [0.339, 3.094, 22.723], [5.424, 8.428, 19.27], [9.182, 1.34, 20.855], [9.585, 4.852, 20.869], [3.064, 10.099, 22.527], [0.093, 1.154, 17.091], [1.813, 10.092, 24.112], [1.813, 6.591, 24.106], [7.064, 6.592, 24.114], [1.591, 2.96, 18.668], [2.685, 2.982, 20.49], [4.479, 8.344, 23.008], [2.76, 10.07, 20.397], [3.107, 8.344, 24.478], [8.224, 9.857, 20.479], [8.607, 6.628, 20.29], [1.868, 8.295, 20.524], [7.06, 3.092, 24.111], [4.316, 8.499, 20.929], [8.193, 3.276, 20.396], [0.374, 4.775, 18.969], [0.664, 1.343, 24.538], [0.456, 7.097, 14.752], [3.107, 4.842, 24.476], [9.727, 1.342, 23.011], [0.149, 1.338, 19.211], [5.916, 8.346, 24.539], [5.589, 3.091, 22.72], [4.114, 9.917, 18.55], [6.871, 0.588, 17.122], [0.066, 8.888, 16.814], [5.599, 1.111, 18.56], [3.066, 6.594, 22.522], [1.676, 4.809, 20.581], [5.591, 6.594, 22.724], [4.474, 1.342, 23.011], [0.666, 4.845, 24.536], [6.069, 6.832, 15.45], [8.315, 10.093, 22.527], [7.062, 10.092, 24.11], [9.725, 4.843, 23.011], [8.357, 8.342, 24.484], [0.716, 6.932, 16.791], [0.666, 8.34, 24.537], [2.776, 6.593, 20.286], [9.073, 10.261, 16.791], [9.498, 3.12, 18.915], [9.116, 10.398, 18.8], [1.477, 1.38, 20.845], [7.23, 5.11, 19.976], [8.314, 6.592, 22.528], [0.341, 6.592, 22.717], [5.915, 4.842, 24.535], [6.393, 10.33, 19.83], [1.702, 6.31, 18.572], [4.478, 4.842, 23.006], [5.913, 1.342, 24.537], [3.06, 3.088, 22.523], [3.106, 1.344, 24.486], [4.216, 4.549, 20.721], [8.311, 3.096, 22.526], [1.485, 10.356, 18.896], [5.593, 10.094, 22.718], [4.085, 2.593, 16.167], [7.899, 8.767, 15.673], [3.224, 3.759, 15.706], [1.184, 2.842, 16.223], [6.545, 2.628, 19.49], [2.224, 9.852, 16.958], [5.095, 2.07, 15.164], [2.994, 9.702, 14.826], [3.986, 7.663, 14.818], [5.465, 9.163, 15.615], [9.665, 0.683, 13.223], [6.558, 0.461, 14.798], [4.446, 6.667, 19.018], [5.43, 4.675, 18.983], [0.456, 4.818, 16.82], [4.833, 2.946, 17.52], [3.988, 5.689, 11.247], [3.076, 1.477, 16.591], [2.542, 7.672, 16.498], [6.57, 7.992, 17.609], [6.566, 8.121, 16.086], [8.711, 0.821, 15.095]]}, "structure_after_r2SCAN": {"cell_angstrom": [10.5, 10.5, 30.0], "elements": "O O O Si O O Si Si O O O O O O Si O O Si Si O O O Si O O Si Si Si Si O O O Si Si O O O O O O O O O Si O Si O O O O O O Si Si Si O Si O Si O Si O O Si O Si Si O O O O O O O Hf O O O Hf O O O Hf O O O O Hf Hf Hf O Hf Hf Hf O Hf Hf O Hf O Hf Hf O O O Hf Hf O O O O O Hf O O O Hf O O O Hf Hf O Hf O Hf Hf O O O O O O O O O Hf O O O O O O O P O O Y O Y O O Y O Y Y O Y O O O O O O P O", "tags": "0010101110110011100001100000111101010111100011001100110001111111000011002121222112111212221121211121112122122111121222122221211111122211222212121111111111111111111111", "positions_angstrom": [[1.993, 1.491, 9.056], [4.124, 2.274, 7.659], [6.146, 6.938, 10.956], [9.264, 4.665, 6.135], [8.772, 9.322, 10.474], [5.684, 2.677, 5.628], [4.741, 9.793, 9.725], [3.528, 4.186, 11.22], [7.841, 1.032, 10.384], [8.797, 4.752, 7.689], [7.82, 10.271, 12.817], [1.046, 5.736, 9.857], [2.145, 7.383, 8.119], [10.11, 0.345, 8.811], [7.238, 5.834, 10.615], [1.127, 9.344, 13.148], [3.612, 3.645, 9.726], [0.971, 0.713, 8.048], [4.201, 2.12, 6.053], [4.209, 0.537, 5.691], [8.827, 8.846, 6.144], [4.282, 2.999, 12.028], [8.633, 0.004, 9.384], [0.707, 1.694, 6.766], [6.186, 9.282, 6.124], [2.077, 8.446, 6.886], [9.853, 7.606, 6.454], [4.667, 9.713, 6.512], [4.316, 1.389, 11.815], [4.322, 7.795, 12.736], [7.517, 4.715, 11.77], [6.825, 4.937, 9.294], [0.854, 7.152, 9.084], [8.857, 3.789, 11.542], [7.365, 2.613, 7.758], [9.642, 7.916, 12.556], [4.688, 10.034, 8.1], [4.046, 8.364, 10.159], [1.42, 6.676, 12.343], [0.453, 8.147, 10.292], [3.151, 0.641, 12.612], [10.065, 7.369, 8.08], [2.804, 2.816, 5.48], [7.881, 3.848, 8.676], [4.197, 0.733, 10.323], [6.968, 0.189, 11.517], [1.689, 9.894, 7.491], [1.978, 3.761, 7.757], [10.063, 4.828, 11.873], [8.614, 6.7, 10.393], [3.549, 8.567, 6.211], [7.71, 10.076, 8.148], [4.585, 7.246, 11.276], [0.995, 5.38, 11.455], [2.926, 2.761, 8.626], [8.186, 3.61, 5.461], [1.425, 3.113, 6.372], [6.15, 9.666, 10.546], [2.232, 10.469, 13.746], [1.266, 1.151, 14.305], [9.454, 7.96, 10.943], [9.039, 2.514, 12.468], [5.812, 1.029, 12.36], [0.603, 7.73, 13.292], [9.304, 6.249, 5.718], [7.235, 2.443, 6.136], [7.643, 9.903, 6.537], [7.726, 0.898, 5.845], [8.832, 3.42, 9.928], [2.014, 4.169, 11.776], [0.268, 4.088, 5.801], [0.856, 7.983, 5.903], [8.77, 4.782, 24.469], [9.926, 8.311, 20.907], [2.226, 3.03, 24.093], [9.991, 6.354, 18.566], [8.767, 1.283, 24.465], [0.754, 10.031, 22.708], [10.14, 8.28, 22.994], [4.514, 1.379, 20.488], [7.565, 7.953, 20.091], [0.752, 3.032, 22.706], [5.8, 8.387, 19.224], [9.607, 1.282, 20.847], [10.008, 4.791, 20.838], [3.477, 10.038, 22.51], [0.476, 1.06, 17.072], [2.226, 10.031, 24.095], [2.226, 6.529, 24.089], [7.477, 6.53, 24.097], [1.946, 2.894, 18.668], [3.097, 2.924, 20.477], [4.892, 8.282, 22.991], [3.153, 9.994, 20.392], [3.52, 8.282, 24.461], [8.616, 9.795, 20.46], [9.009, 6.572, 20.278], [2.278, 8.223, 20.556], [7.473, 3.03, 24.094], [4.734, 8.423, 20.908], [8.598, 3.22, 20.38], [0.777, 4.707, 18.97], [1.077, 1.281, 24.521], [0.646, 7.136, 14.762], [3.52, 4.78, 24.46], [10.14, 1.281, 22.994], [0.541, 1.286, 19.214], [6.329, 8.284, 24.522], [6.002, 3.029, 22.703], [4.467, 9.894, 18.569], [7.191, 0.576, 17.143], [0.282, 8.84, 16.832], [5.943, 1.065, 18.635], [3.479, 6.532, 22.505], [2.089, 4.734, 20.576], [6.005, 6.532, 22.707], [4.888, 1.28, 22.994], [1.079, 4.783, 24.519], [6.333, 6.921, 15.283], [8.728, 10.031, 22.51], [7.475, 10.031, 24.094], [10.138, 4.781, 22.994], [8.77, 8.281, 24.467], [0.968, 6.892, 16.821], [1.079, 8.278, 24.52], [3.184, 6.525, 20.27], [9.349, 10.27, 16.776], [9.865, 3.059, 18.877], [9.453, 10.386, 18.776], [1.893, 1.339, 20.835], [7.64, 5.045, 19.986], [8.727, 6.531, 22.511], [0.755, 6.53, 22.7], [6.328, 4.78, 24.518], [6.774, 10.264, 19.848], [2.06, 6.265, 18.577], [4.891, 4.78, 22.989], [6.326, 1.28, 24.52], [3.473, 3.026, 22.506], [3.519, 1.282, 24.469], [4.626, 4.514, 20.723], [8.724, 3.034, 22.51], [1.808, 10.246, 18.942], [6.006, 10.032, 22.701], [4.33, 2.579, 16.262], [8.141, 8.849, 15.569], [3.482, 3.759, 15.825], [1.433, 2.809, 16.156], [6.942, 2.587, 19.488], [2.412, 9.847, 16.946], [5.405, 2.165, 15.28], [3.133, 9.694, 14.795], [4.196, 7.711, 14.819], [5.701, 9.237, 15.54], [9.817, 0.698, 13.179], [6.818, 0.552, 14.839], [4.838, 6.607, 18.996], [5.84, 4.635, 18.99], [0.785, 4.775, 16.817], [5.01, 2.866, 17.668], [3.978, 5.72, 11.181], [3.322, 1.431, 16.54], [2.775, 7.676, 16.501], [6.819, 8.01, 17.48], [6.813, 8.187, 15.962], [8.984, 0.869, 15.094]]}, "run_times": ["melt and quench of 2 cells with the learned potential PET-MAD, 64 runs (166 atoms): 2,109 to 5,119 s each on 4 vCPUs (AMD EPYC, Intel Xeon).", "r²SCAN relaxation, 128 runs (166 atoms): 110 to 1,414 s each on 16 vCPUs (AMD EPYC, Intel Xeon).", "HSE06 single point, 4 runs (166 atoms): 738 to 1,141 s each on 16 vCPUs (Intel Xeon)."]}